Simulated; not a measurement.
{"formula": "Ba2CuAs2", "space_group": "C2/m", "property": "optical response and colour of a metal", "method": {"name": "r²SCAN+rVV10", "program": "dft", "known_error": "In our tests on 21 metals, its reflectance near 633 nm missed the measured one by 4 percentage points in the median, but by 19 to 28 in copper, TiN and AuAl₂, and in an earlier test by 38 in VN."}, "notes": ["The spectrum is that of independent particles, without local fields or spin–orbit coupling. The free electrons' damping isn't calculated, but taken as 0.1 eV. The transitions between bands are smeared by 0.1 eV, and their lifetimes, which would smooth peaks and dips, are left out.", "A reflectance is a flat surface's at normal incidence, and the colour is that of its mirror reflection in daylight. They and ε are means over polarisations. The film is free-standing and has that mean ε, and the sunlight is AM1.5G. The sphere is far smaller than the wavelength, and a value for a range is a mean over photon energy.", "r²SCAN+rVV10 puts the filled d bands of Cu too high, so any transitions from them begin too low, in a true metal by some tenths of an eV."], "caution": "Some of these results are doubtful; see the notes after them.", "values": {"unscreened_plasma_energy_of_free_electrons_eV": null, "polarisation_of_plasmon_and_onset": "none, as they are those of the mean ε", "lowest_plasmon_eV": null, "interband_onset_eV": 0.81, "reflectance_percent": {"450 nm": 40, "550 nm": 39, "633 nm": 40, "650 nm": 40}, "permittivity_at_633_nm": {"ε1": 12, "ε2": 12}, "interband_ε2": {"0.5 eV": 0.25, "0.75 eV": 0.69, "1 eV": 1.7, "1.25 eV": 4.1, "1.5 eV": 7.4, "2 eV": 12, "3 eV": 9.9, "5 eV": 7.9}, "colour_CIELAB": {"L*": 69, "a*": 0, "b*": 0, "C*": 0}, "sunlight_absorbed_by_an_opaque_piece_percent": 61, "daylight_through_a_10_nm_film_percent": 32, "width_of_hyperbolic_range_eV": 0.0, "absorption_of_a_small_sphere_in_water_um2_per_um3": {"400 to 700 nm": 12, "700 to 1350 nm": 2.0}, "mean_interband_ε2_from_800_to_2500_nm": 2.8}, "structure": {"cell": {"a": 11.819, "b": 4.368, "c": 11.341, "beta": 108.45}, "sites": [["Ba", "4i", 0.0867, 0, 0.407], ["Ba", "4i", 0.3044, 0, 0.8564], ["Cu", "4i", 0.4252, 0, 0.1747], ["As", "4i", 0.0421, 0, 0.909], ["As", "4i", 0.3508, 0, 0.3499]], "relaxed_in": "r²SCAN+rVV10", "starting_structure": "a calculated one from the Alexandria database"}, "ground_state": {"method": "r²SCAN+rVV10", "program": "dft", "energy_above_hull_meV_per_atom": 28, "magnetic_order": "none"}, "notes_on_the_results": {"notes": ["In this method it is a semimetal, whose few free carriers depend on how the Fermi level is smeared. Their plasma energy comes out about 0.3 eV (0.4 along b, 0.2 at 31° from c and 0.2 at 12° from a), which is too rough to count as a value, and the plasmon gets none either.", "Up to 8 eV, the mean ε₂ of the transitions between bands has a local peak of 14 at 2.5 eV. It first reaches 1 at 0.81 eV.", "At 633 nm, by axis, ε is 8.3 + 8.6i at 50° from a, 13 + 9.0i along b and 15 + 18i at 32° from c. Depending on the polarisation, the reflectance runs from 34 to 48%, a contrast of 14 points.", "The absorption of a small sphere of it in water has no strong, clear peak between 0.5 and 5 eV, but rises to 51 μm² per μm³ by 5 eV. The sphere's plasmon needs ε₁ near −3.5 and a small ε₂.", "From 4.94 eV to 5.79 eV, ε₁ is negative for one polarisation and positive for another, and that is the widest of several such stretches. But to count as hyperbolic it has to be larger in size than ε₂ in both, and no such range is 0.05 eV wide. Within that stretch it comes nearest at 5.51 eV, where ε is −1.2 + 7.4i at 29° from c and 1.2 + 7.7i at 47° from a.", "The remaining notes are on the crystal's structure and ground state.", "The ground state's bands, in r²SCAN+rVV10, touch or overlap only slightly, and that functional can close a real gap."]}, "run_times": {"this_property": ["r²SCAN+rVV10 single point with independent-particle optics (10 atoms, 240 k-points, 165 bands, k·p interpolation between the k-points): 66 s on 16 vCPUs (AMD EPYC)."]}}